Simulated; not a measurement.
{"title": "On LaCl₃(10-10), one La atom takes 2 CH₃ in exchange for the surface's halide", "sort": "ligand exchange", "process": "A model of a step in thermal atomic layer etching. Materials and reagents are varied systematically, so this pair needn't be a known or workable etch.", "surface": "LaCl₃(10-10). The reacting atom is one of the top La atoms, chosen for its low coordination. It starts with 8 Cl as neighbours, of which no Cl is terminal.", "notation": "Each energy is that of its equation's right side less the left, so it's negative where energy is released. What isn't in square brackets is a gas.", "series": [{"series": "On chlorides, heavier halides and chlorinated surfaces, a metal atom takes 2 CH₃ in exchange for the surface's halide", "what_changes": "the surface", "here": "LaCl₃(10-10)"}, {"series": "On LaCl₃(10-10), one La atom takes 2 of an anionic ligand in exchange for the surface's halide", "what_changes": "the ligand", "here": "CH₃"}, {"series": "On LaCl₃(10-10), one La atom takes one CH₃ after another", "what_changes": "their number", "here": 2}], "method": {"slab": "The slab was cut from the crystal, at r²SCAN+rVV10's lattice, as a stoichiometric and nonpolar one whose ending the learned potential PET-MAD chose. Both its sides were relaxed in r²SCAN+rVV10 before its lowest atoms were held. For this record DFT relaxed all but the 24 held atoms of the slab's 96 (La₂₄Cl₇₂), in a periodic cell of 14.92 by 15.09 Å at 60° (1.96 nm²) that is 32.5 Å high.", "dft": "Plane-wave PAW DFT in our DFT code, with a cutoff of 570 eV (around which the plane waves fade out), the Γ point alone, Gaussian smearing of 0.02 eV and a dipole correction. Each gas is one molecule in a box, at the same cutoff. Structures were converged on r²SCAN+rVV10's own forces, to 0.03 eV/Å unless a doubt says otherwise, by our optimiser, in which a learned potential only chooses the next point. Each energy is then a single point with a search for lower electronic states, magnetic ones included. The values in HSE06-D3(BJ), rev-vdW-DF2, RPBE and ωB97M-V are such single points on r²SCAN+rVV10's structures, and not those methods' own minima or saddles. RPBE has no dispersion term, so can put a state that dispersion binds, as it does a large adsorbed molecule, far too high.", "search": "Each changed surface was searched with the potential PET-MAD-S 1.6, learned from r²SCAN without spin, with D3(BJ) added, in 144 to 480 relaxations from random starts, short hot dynamics, ligands placed anew and hops of anions. Only forms in which every ligand is whole and bonded to the reacting atom, and no other metal atom has moved by over 1.6 Å, were counted. Those counts include a deeper search, from new starts and with more moves of anions, for the surface with 2 CH₃ on its La atom and 2 Cl fewer and the surface without its La atom and 3 Cl. The vacancy was also searched without the limit on moves, which gained 0.1 eV at most. Molecules' shapes and spins were searched with the learned potential OrbMol-v2. DFT relaxed the lowest one or few of each, and its own lowest is given. A lower form may exist.", "crystal": "The bulk crystal is LaCl₃ in the space group P6_3/m, relaxed in r²SCAN+rVV10, with a 4×4×5 mesh of k-points."}, "known_errors": ["This sort missed our check against the temperatures at which chlorosilanes and TiCl₄ begin to etch fluoride powders, which tests only an order. Over 17 cases, the energy of an atom's whole removal from one flat face in r²SCAN+rVV10 put 28 of 38 like pairs (74%) in the measured order, where the mark was 75% and chance gives 50%. Those cases rest on seven slabs, and no other ligand or sort of surface was tested.", "A search with twice the effort and another seed led DFT to a form of one of the changed surfaces over 0.1 eV lower in 11 of 46 repeated cases (by up to 1.33 eV). Those repeats were made without any deeper search. On halides, slabs with 1.5 to 2.1 times the atoms changed 12 cases' energies by 0.076 eV on average (2.1% of their mean size), and by at most 0.22. VASP, on the same structures and where it found the same total moments, changed 26 cases' energies by 0.035 eV on average (1.3% of their mean size), and by at most 0.18. A finer k-mesh changed 24 cases' energies by 0.007 eV on average (0.2% of their mean size), and by at most 0.08.", "With two or more ligands on the atom, one search alone can miss a far lower form. ", "Molecules and crystals passed our check of the changes between like cases, against measured or tabulated enthalpies, which include the vibrations that these energies lack. r²SCAN+rVV10's mean errors, with their shares of the enthalpies' mean size, were 0.17 eV (5%) for 19 sublimations of halides, 0.10 eV (9%) for 13 gaseous dimers and adducts, 0.31 eV (33%) for 9 gas reactions that each exchange two to four F for Cl (half of it from InF₃ alone) and 0.33 eV (35%) for 4 reactions that form gaseous acetylacetonates. In the first two groups its values mostly lie above the enthalpies. On r²SCAN+rVV10's structures the four shares were 4, 8, 50 and 52% in HSE06-D3(BJ); 11, 10, 39 and 46% in rev-vdW-DF2; 43, 42, 41 and 53% in RPBE; 4, 5, 35 and 24% in ωB97M-V.", "Energies are electronic ones, extrapolated to no smearing, with no zero-point, thermal or entropy terms and no spin–orbit coupling. They hold for this slab and coverage, and the slab's size wasn't varied for this case.", "These are differences between minima. No barrier was calculated, nor any decomposition of the ligands, and each gas is the one written molecule, though some would condense or form larger ones."], "values": [{"quantity": "energy to take up the last ligand from its acid", "definition": "[the surface with 1 CH₃ on its La atom and 1 Cl fewer] + CH₄ → [the surface with 2 CH₃ on its La atom and 2 Cl fewer] + HCl", "eV": {"r²SCAN+rVV10": 3.04, "HSE06-D3(BJ)": 3.03, "rev-vdW-DF2": 2.92, "RPBE": 2.92, "ωB97M-V": 3.02}, "agreement": "The 4 methods with dispersion agree on the sign, and span 0.12 eV, or 4% of r²SCAN+rVV10's value. RPBE, without dispersion, has the same sign as r²SCAN+rVV10."}, {"quantity": "energy for the atom to leave with its ligands", "definition": "[the surface with 2 CH₃ on its La atom and 2 Cl fewer] → [the surface without its La atom and 3 Cl] + LaCl(CH₃)₂", "eV": {"r²SCAN+rVV10": 4.51, "HSE06-D3(BJ)": 4.59, "rev-vdW-DF2": 4.11, "RPBE": 1.78, "ωB97M-V": 5.01}, "agreement": "The 4 methods with dispersion agree on the sign, and span 0.90 eV, or 20% of r²SCAN+rVV10's value. RPBE, without dispersion, has the same sign as r²SCAN+rVV10."}, {"quantity": "energy for the atom to leave as its plain halide", "definition": "[the starting surface] → [the surface without its La atom and 3 Cl] + LaCl₃", "eV": {"r²SCAN+rVV10": 4.93, "HSE06-D3(BJ)": 5.1, "rev-vdW-DF2": 4.51, "RPBE": 2.21, "ωB97M-V": 5.44}, "agreement": "The 4 methods with dispersion agree on the sign, and span 0.93 eV, or 19% of r²SCAN+rVV10's value. RPBE, without dispersion, has the same sign as r²SCAN+rVV10."}, {"quantity": "energy of the whole removal from this site", "definition": "[the starting surface] + 2 CH₄ → [the surface without its La atom and 3 Cl] + LaCl(CH₃)₂ + 2 HCl", "eV": {"r²SCAN+rVV10": 10.5, "HSE06-D3(BJ)": 10.56, "rev-vdW-DF2": 9.88, "RPBE": 7.55, "ωB97M-V": 10.97}, "agreement": "The 4 methods with dispersion agree on the sign, and span 1.09 eV, or 10% of r²SCAN+rVV10's value. RPBE, without dispersion, has the same sign as r²SCAN+rVV10."}, {"quantity": "energy of the whole removal from the bulk crystal", "definition": "[one La atom's share of the bulk crystal] + 2 CH₄ → LaCl(CH₃)₂ + 2 HCl", "eV": {"r²SCAN+rVV10": 9.07, "HSE06-D3(BJ)": 9.11, "rev-vdW-DF2": 8.55, "RPBE": 6.84, "ωB97M-V": 9.33}, "agreement": "The 4 methods with dispersion agree on the sign, and span 0.78 eV, or 9% of r²SCAN+rVV10's value. RPBE, without dispersion, has the same sign as r²SCAN+rVV10."}], "notes": ["In the search for the surface with 2 CH₃ on its La atom and 2 Cl fewer, the learned potential met a form 2.19 eV below its own lowest, in which a ligand broke up or bonded to another atom than a metal's, and which DFT didn't calculate. That potential is unreliable where electrons pass to such a metal: it put a hydride on ZrF₄ 2.2 eV lower with its H moved to an F, which in r²SCAN+rVV10 is 2.7 eV higher.", "With 2 CH₃, a form with a ligand on a neighbouring atom may lie lower."], "states": {"about": "All of these are r²SCAN+rVV10's, unless a key names another method. An atom's number is its place in the cell, and a bonded neighbour is any atom within about 1.3 times the sum of the covalent radii. A slab's gap and edges are those of the whole thin slab at its k-points, surface states and underside included, so they aren't the material's own. Where a molecule has no bound empty level, its LUMO is a state of its box. The dipole is the whole cell's, and is positive where its positive end is on top. Numbers differ from state to state. Positions are those of the reacting atom, its ligands and their bonded neighbours, or of the atoms around a vacancy, with the vacuum along +z.", "each": [{"state": "the starting surface", "formula": "La₂₄Cl₇₂", "bonded_neighbours_Å": {"La22": "8 Cl at 2.87 to 3.00"}, "bonds_that_tie_it_to_the_surface_Å": {"La22": [2.87, 2.87, 2.89, 2.93, 2.95, 2.95, 3.0, 3.0]}, "bader_charges_e": {"La22": 2.14}, "gap_eV": {"r²SCAN+rVV10": 4.34, "HSE06-D3(BJ)": 5.71}, "band_edges_from_the_vacuum_eV": {"r²SCAN+rVV10": {"highest_filled": -8.01, "lowest_empty": -3.68}, "HSE06-D3(BJ)": {"highest_filled": -8.57, "lowest_empty": -2.87}}, "dipole_e_Å": -0.01, "positions_Å": "La22 11.19 1.09 16.20; Cl56 10.42 -1.09 14.37; Cl57 13.23 -1.09 16.48; Cl65 12.98 1.09 13.88; Cl75 10.42 3.28 14.37; Cl76 13.23 3.28 16.48; Cl77 8.31 1.09 15.90; Cl85 10.32 -1.09 17.85; Cl89 10.31 3.28 17.85"}, {"state": "the surface with 1 CH₃ on its La atom and 1 Cl fewer", "formula": "La₂₄CH₃Cl₇₁", "other_starts_relaxed_by_dft_lie_higher_by_eV": [0.0, 0.37, 0.37], "bonded_neighbours_Å": {"La22": "H98 2.68, C96 2.69, Cl77 2.90, Cl85 2.90, Cl75 2.91, Cl65 2.94, Cl76 2.97, Cl56 3.01, Cl57 3.08"}, "bonds_that_tie_it_to_the_surface_Å": {"La22": [2.9, 2.9, 2.91, 2.94, 2.97, 3.01, 3.08]}, "ligands'_bonds_to_metal_atoms_Å": ["CH₃: C96–La20 2.76, C96–La22 2.69"], "rise_from_its_starting_place_Å": 0.0, "bader_charges_e": {"La22": 2.12, "C96": -0.53, "sum over the ligands": -0.6}, "gap_eV": {"r²SCAN+rVV10": 3.33, "HSE06-D3(BJ)": 4.65}, "dipole_e_Å": 0.17}, {"state": "the surface with 2 CH₃ on its La atom and 2 Cl fewer", "formula": "La₂₄C₂H₆Cl₇₀", "other_starts_relaxed_by_dft_lie_higher_by_eV": [0.0, 0.01, 0.01], "bonded_neighbours_Å": {"La22": "C95 2.75, C99 2.81, Cl77 2.90, Cl65 2.93, Cl75 2.94, Cl56 2.96, Cl57 3.01, Cl76 3.01"}, "bonds_that_tie_it_to_the_surface_Å": {"La22": [2.9, 2.93, 2.94, 2.96, 3.01, 3.01]}, "ligands'_bonds_to_metal_atoms_Å": ["CH₃: C95–La20 2.75, C95–La22 2.75", "CH₃: C99–La14 2.68, C99–La22 2.81"], "rise_from_its_starting_place_Å": -0.05, "bader_charges_e": {"La22": 2.1, "C95": -0.52, "C99": -0.52, "sum over the ligands": -1.23}, "gap_eV": {"r²SCAN+rVV10": 3.25, "HSE06-D3(BJ)": 4.58}, "band_edges_from_the_vacuum_eV": {"r²SCAN+rVV10": {"highest_filled": -6.6, "lowest_empty": -3.34}, "HSE06-D3(BJ)": {"highest_filled": -7.1, "lowest_empty": -2.52}}, "dipole_e_Å": 0.35, "positions_Å": "La14 11.17 -3.09 16.21; La20 11.20 5.31 16.18; La22 11.19 1.11 16.16; Cl56 10.42 -1.05 14.29; Cl57 13.27 -1.03 16.51; Cl65 13.03 1.10 13.87; Cl75 10.42 3.24 14.28; Cl76 13.28 3.25 16.49; Cl77 8.30 1.06 15.91; C95 10.42 3.21 17.75; H96 9.42 2.74 17.79; H97 11.09 2.61 18.40; H98 10.27 4.10 18.39; C99 10.39 -1.05 17.76; H100 9.40 -1.54 17.81; H101 11.06 -1.61 18.44; H102 10.21 -0.13 18.34"}, {"state": "CH₄", "formula": "CH₄", "bonded_neighbours_Å": {"H1": "C2 1.09"}, "bader_charges_e": {"H1": -0.01, "C2": 0.02}}, {"state": "HCl", "formula": "HCl", "bonded_neighbours_Å": {"H1": "Cl2 1.28"}, "bader_charges_e": {"H1": 0.29, "Cl2": -0.29}}, {"state": "the surface without its La atom and 3 Cl", "formula": "La₂₃Cl₆₉", "other_starts_relaxed_by_dft_lie_higher_by_eV": [0.01, 0.19, 0.56], "bonded_neighbours_Å": {"Cl55": "La13 2.77, La14 2.88", "Cl73": "La21 2.77, La20 2.88", "Cl63": "La17 2.80, La16 2.80", "Cl85": "La20 2.76, La16 2.98", "Cl81": "La14 2.76, La17 2.98", "La14": "Cl81 2.76, Cl54 2.85, Cl55 2.88, Cl59 2.89, Cl82 2.90, Cl56 2.90, Cl76 2.94", "La20": "Cl85 2.76, Cl61 2.85, Cl73 2.88, Cl84 2.89, Cl68 2.89, Cl70 2.90, Cl69 2.93", "La16": "9 Cl at 2.80 to 3.09"}, "gap_eV": {"r²SCAN+rVV10": 4.16, "HSE06-D3(BJ)": 5.48}, "dipole_e_Å": 0.16, "positions_Å": "La14 18.58 9.74 15.98; La16 22.20 16.32 14.21; La20 18.58 18.67 15.98; Cl55 17.50 12.23 15.02; Cl63 20.38 14.20 14.05; Cl73 17.50 16.18 15.02; Cl81 20.50 11.62 16.61; Cl85 20.50 16.79 16.61"}, {"state": "LaCl(CH₃)₂", "formula": "LaC₂H₆Cl", "bonded_neighbours_Å": {"La1": "C3 2.44, C7 2.44, Cl2 2.60"}, "bader_charges_e": {"La1": 1.91, "Cl2": -0.72, "C3": -0.5, "C7": -0.5}, "homo_lumo_gap_eV": {"r²SCAN+rVV10": 3.54, "HSE06-D3(BJ)": 3.97}, "positions_Å": "La1 9.11 8.32 9.36; Cl2 8.75 9.86 11.44; C3 9.39 9.73 7.39; H4 10.06 9.26 6.65; H5 8.43 9.86 6.88; H6 9.79 10.72 7.60; C7 7.02 7.12 8.94; H8 6.17 7.80 9.04; H9 6.99 6.72 7.92; H10 6.84 6.28 9.62"}, {"state": "LaCl₃", "formula": "LaCl₃", "bonded_neighbours_Å": {"La1": "Cl3 2.58, Cl4 2.58, Cl2 2.58"}, "bader_charges_e": {"La1": 2.07, "Cl4": -0.69}}]}, "run_times": ["r²SCAN+rVV10 relaxation in our DFT code, with the learned potential PET-MAD choosing the steps, 17 runs (92 to 102 atoms): 38 to 693 s each on 16 vCPUs (AMD EPYC, Intel Xeon).", "r²SCAN+rVV10 single point in our DFT code, with a search for lower electronic states, 17 runs (92 to 102 atoms): 76 to 850 s each on 16 vCPUs (AMD EPYC, Intel Xeon, Intel Xeon Platinum 8375C).", "search for low forms with the learned potential PET-MAD and D3(BJ), 7 runs (92 to 102 atoms): 737 to 2,331 s each on 16 vCPUs (AMD EPYC, Intel Xeon).", "search for low forms with the learned potential PET-MAD and D3(BJ) (96 atoms): 1,406 s on 32 vCPUs (AMD EPYC).", "rev-vdW-DF2 single point in our DFT code, with a search for lower electronic states, 5 runs (92 to 102 atoms): 58 to 163 s each on 16 vCPUs (AMD EPYC, Intel Xeon, Intel Xeon 6975P-C).", "RPBE single point in our DFT code, with a search for lower electronic states, 5 runs (92 to 102 atoms): 40 to 115 s each on 16 vCPUs (AMD EPYC, Intel Xeon).", "HSE06-D3(BJ) single point in our DFT code, with a search for lower electronic states, 3 runs (92 to 96 atoms): 18 to 22 s each on one H200.", "ωB97M-V single point in our DFT code, with a search for lower electronic states, 3 runs (96 to 102 atoms): 46 to 65 s each on one H100.", "HSE06-D3(BJ) single point in our DFT code, with a search for lower electronic states, 2 runs (99 to 102 atoms): 619 to 1,029 s each on 16 vCPUs (AMD EPYC, Intel Xeon).", "a run of our DFT code that needed more memory, 2 runs (99 to 102 atoms): 975 to 1,490 s each on 16 vCPUs (AMD EPYC, Intel Xeon 6975P-C).", "search for a molecule's low forms with the learned potential OrbMol-v2, 4 runs (2 to 10 atoms): 9 to 25 s each on 8 vCPUs (AMD EPYC).", "r²SCAN+rVV10 relaxation of a molecule in our DFT code, with the learned potential OrbMol-v2 choosing the steps, 4 runs (2 to 10 atoms): 12 to 42 s each on 16 vCPUs (AMD EPYC).", "r²SCAN+rVV10 single point of a molecule in our DFT code, with a search for lower electronic states, 4 runs (2 to 10 atoms): 34 to 45 s each on 8 vCPUs (AMD EPYC).", "rev-vdW-DF2 single point of a molecule in our DFT code, with a search for lower electronic states, 4 runs (2 to 10 atoms): 21 to 33 s each on 8 vCPUs (AMD EPYC).", "RPBE single point of a molecule in our DFT code, with a search for lower electronic states, 4 runs (2 to 10 atoms): 9 to 19 s each on 8 vCPUs (AMD EPYC).", "HSE06-D3(BJ) single point of a molecule in our DFT code, with a search for lower electronic states, 3 runs (2 to 5 atoms): 17 to 31 s each on 8 vCPUs (AMD EPYC).", "ωB97M-V single point of a molecule in our DFT code, with a search for lower electronic states, 3 runs (2 to 5 atoms): 60 to 78 s each on 8 vCPUs (AMD EPYC).", "ωB97M-V single point in our DFT code, with a search for lower electronic states, 2 runs (92 atoms): 45 to 48 s each on one H200.", "HSE06-D3(BJ) single point of a molecule in our DFT code, with a search for lower electronic states (10 atoms): 31 s on 16 vCPUs (AMD EPYC).", "ωB97M-V single point of a molecule in our DFT code, with a search for lower electronic states (10 atoms): 284 s on 16 vCPUs (Intel Xeon).", "r²SCAN+rVV10 single point of the bulk crystal in our DFT code, with a search for lower electronic states (8 atoms): 7 s on 16 vCPUs (AMD EPYC).", "rev-vdW-DF2 single point of the bulk crystal in our DFT code, with a search for lower electronic states (8 atoms): 5 s on 16 vCPUs (AMD EPYC).", "RPBE single point of the bulk crystal in our DFT code, with a search for lower electronic states (8 atoms): 5 s on 16 vCPUs (AMD EPYC).", "HSE06-D3(BJ) single point of the bulk crystal in our DFT code, with a search for lower electronic states (8 atoms): 97 s on 16 vCPUs (AMD EPYC).", "ωB97M-V single point of the bulk crystal in our DFT code, with a search for lower electronic states (8 atoms): 18 s on one H200."]}